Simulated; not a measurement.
{"material": "amorphous SiO₂/largely crystalline HfO₂ with an oxide layer of 50% Gd and 50% Ge", "family": "dipole layers between amorphous silica and largely crystalline hafnia", "design": {"dopant": "Ge", "codopant": "Gd", "share": 50}, "added_cations_1e14_per_cm2": {"Gd": 3.63, "Ge": 3.63}, "method": "Learned potentials made this structure. NEP89 quenched the two films, and PET-MAD relaxed them, and then, with every mass set to 25 u, melted the middle of the stack at 5000 K, held it at 3200 K for 4.5 ps, cooled it to 1400 K in 9 ps and then to 100 K, and relaxed it. r²SCAN in VASP at 420 eV (PAW, Γ point, dipole correction) then relaxed it for up to 12 steps, towards 0.12 eV/Å. Atoms tagged 0 stayed where the potentials put them, and those tagged 2 moved as one body. A threshold shift is the vacuum step of a blank, which is the same stack with a layer of HfO₂, less this stack's. The learned potential is poor for open 4f shells, so it melted Y in place of Gd, and only the DFT relaxation tells the two apart. There Gd is trivalent, with its 4f electrons held in the core, so their levels are left out of the gap. Our DFT code has no PAW file of Eu, Gd or Yb with 4f in the core, so VASP calculated these cells. The undoped ones are our DFT code's.", "check_against_measurements": "This method missed its check: for six elements, differences between mean shifts were 0.32 V off, where 0.25 was allowed and predicting no change gives 0.44. That supports a large change's direction, and not its size. The other quantities are unchecked. Measured with Gd alone, in other stacks: about −0.35 V from a cap of unknown dose, though +0.11 V without the gate's silicon overlayer (Caraveo-Frescas et al., Applied Physics Letters, 2012). No measured shift was compared for Ge.", "limits": "There is no silicon channel, gate metal or fixed charge, and the layer was put at the interface by hand. The potentials have no explicit long-range electrostatics. PET-MAD's energies favour large dipoles more than r²SCAN's do, so it probably exaggerates differences between layers. The slab's free faces can set its gap. The melt's height is fixed by an assumed volume for each oxide, which the added thickness mostly repeats.", "note": "This is one small glass. Its step scatters from glass to glass by 0.6 to 1.2 V, depending on the layer, so only the mean of many is a prediction. A state's shares are of its weight inside VASP's PAW spheres, and another division would give other shares.", "zero_of_the_shifts": "The blank only adds HfO₂ to HfO₂, which should shift nothing, yet its vacuum step lies 0.26 ± 0.05 V from that of the stack with no layer, for an unknown cause. So the zero of these shifts is unsure by about that much, and those from the blank were mostly more negative than the measured ones.", "threshold_shift_of_all_cells_V": {"mean": -0.28, "standard_error": 0.069, "cells": 125, "mean_from_the_stack_with_no_layer": -0.024}, "r2SCAN": {"vacuum_step_hafnia_less_silica_eV": -0.948, "slab_gap_eV": 4.276, "highest_filled_state_shares": {"Si": 0.0, "O": 0.91, "Hf": 0.03, "Gd": 0.06, "Ge": 0.01}, "lowest_empty_state_shares": {"Si": 0.0, "O": 0.31, "Hf": 0.38, "Gd": 0.07, "Ge": 0.23}, "threshold_shift_V": -0.013, "largest_force_left_eV_per_angstrom": 0.063, "dopants": {"Gd": {"effective_coordination_number": 5.33, "oxygen_bond_angstrom": 2.295, "share_of_its_oxygens_on_Si": 0.3, "share_of_its_oxygens_on_Hf": 0.65}, "Ge": {"effective_coordination_number": 4.37, "oxygen_bond_angstrom": 1.811, "share_of_its_oxygens_on_Si": 0.11, "share_of_its_oxygens_on_Hf": 0.72}}, "Si_O_Si_bridges": 44, "oxygens_on_one_Si": 8, "O_O_bonds": 0}, "structure_from_the_learned_potentials": {"cell_angstrom": [10.5, 10.5, 29.0], "elements": "Si O Si O O Si Si O Si O O O O Si O Si O O O O Si O Si O O Si Si Si O O O O Si O O Si O O O Si O O O Si O Si O O O O O O O Si Si O O O O O O O Si Si Si O Si O O Si O O Hf Hf Hf Hf Hf O O O Hf Hf O Hf Hf O O O O O O Hf O O O O O O Hf Hf O Hf O O O O O O Hf O O O Hf O Hf O Hf Hf O O O O O Hf O Hf O O O O O Hf Hf O Hf Hf O O O O O O O O O O O Gd O Gd Ge O O Ge O O O Gd O O Ge Ge O O O Gd", "tags": "1111001010010000000001011110000101010010101000101011001100011111111100112221222221112211211212121111121211121212221211212212121212211221211121221111111111111111111111", "positions_angstrom": [[7.265, 4.82, 9.004], [5.382, 2.287, 11.747], [1.315, 1.744, 11.266], [8.879, 9.853, 12.618], [0.617, 8.298, 5.679], [5.634, 7.336, 8.359], [5.754, 3.85, 11.442], [6.863, 6.361, 8.809], [8.936, 9.548, 11.03], [8.092, 10.269, 7.755], [0.619, 5.64, 5.814], [4.952, 8.094, 9.612], [3.835, 1.949, 5.188], [0.667, 4.243, 6.644], [4.625, 6.351, 7.533], [8.202, 0.136, 6.16], [4.425, 3.103, 7.43], [7.179, 9.641, 5.348], [0.771, 4.534, 8.243], [8.822, 2.155, 8.389], [4.677, 1.736, 8.268], [6.304, 3.906, 9.909], [8.435, 2.931, 7.022], [2.45, 9.111, 9.711], [9.075, 4.007, 13.972], [3.269, 5.913, 11.432], [4.181, 1.341, 11.169], [1.352, 7.004, 6.274], [7.817, 1.752, 6.038], [5.42, 7.312, 5.187], [9.778, 3.491, 6.322], [8.423, 7.963, 10.729], [3.579, 0.453, 5.831], [8.568, 5.154, 9.914], [2.006, 3.444, 6.212], [3.803, 8.771, 10.548], [9.753, 10.49, 5.68], [1.272, 7.04, 7.908], [3.505, 7.534, 11.597], [5.799, 8.831, 5.753], [4.334, 10.196, 11.213], [2.869, 7.014, 5.726], [0.546, 3.127, 11.226], [7.788, 0.97, 8.803], [6.238, 1.427, 8.592], [0.658, 9.84, 6.176], [6.867, 4.302, 12.507], [2.009, 0.063, 5.622], [0.145, 6.362, 10.345], [0.725, 9.852, 7.785], [8.077, 0.237, 10.25], [1.527, 2.698, 14.149], [3.978, 0.544, 7.409], [3.627, 3.347, 6.034], [9.042, 6.467, 10.761], [1.305, 1.008, 9.814], [5.976, 8.555, 7.346], [4.214, 4.76, 5.435], [7.401, 4.099, 7.545], [2.413, 5.344, 12.697], [8.923, 5.951, 12.345], [3.94, 1.824, 9.654], [7.944, 5.04, 13.452], [1.172, 5.896, 9.101], [1.423, 1.014, 13.949], [4.596, 4.984, 11.469], [1.096, 9.964, 9.371], [7.226, 5.961, 14.569], [4.566, 9.791, 5.27], [4.319, 6.324, 5.93], [0.812, 0.736, 12.447], [2.526, 5.686, 9.976], [6.839, 4.42, 22.281], [9.426, 2.667, 23.38], [4.176, 9.669, 23.372], [2.84, 4.449, 14.681], [9.428, 9.666, 23.377], [8.279, 0.92, 23.805], [5.43, 6.168, 21.797], [2.708, 6.169, 21.992], [1.592, 4.42, 22.284], [5.2, 6.071, 19.624], [6.614, 4.454, 20.066], [10.221, 9.938, 19.682], [9.425, 6.165, 23.379], [5.47, 4.422, 23.756], [1.203, 2.641, 18.27], [4.064, 4.354, 19.889], [0.22, 7.922, 23.746], [1.356, 7.744, 20.159], [6.397, 5.651, 17.789], [1.592, 7.92, 22.276], [3.738, 9.606, 18.064], [8.278, 4.42, 23.808], [4.004, 0.94, 19.817], [0.219, 4.415, 23.754], [8.98, 9.493, 18.097], [6.483, 0.852, 20.1], [2.562, 7.896, 18.522], [2.429, 0.878, 18.576], [4.138, 7.898, 19.907], [6.841, 7.915, 22.278], [1.101, 6.245, 18.098], [2.705, 2.672, 21.996], [6.703, 7.671, 20.083], [6.537, 9.18, 18.185], [8.024, 0.204, 15.376], [0.181, 2.662, 21.798], [5.358, 2.626, 19.661], [7.96, 6.166, 21.986], [2.132, 4.172, 16.499], [5.427, 2.678, 21.796], [6.843, 0.92, 22.278], [2.705, 9.67, 21.984], [3.608, 9.601, 15.905], [5.468, 0.921, 23.745], [10.371, 2.769, 19.75], [5.194, 9.671, 19.653], [8.279, 7.912, 23.805], [3.984, 2.797, 17.983], [7.955, 2.671, 21.991], [3.029, 7.923, 23.803], [1.173, 1.001, 20.233], [4.176, 2.671, 23.382], [9.29, 8.09, 20.156], [1.59, 0.919, 22.278], [8.845, 4.003, 16.994], [3.029, 0.918, 23.803], [1.239, 4.521, 20.108], [0.178, 9.671, 21.792], [5.47, 7.92, 23.749], [10.309, 6.303, 19.681], [5.789, 6.496, 15.876], [3.028, 4.423, 23.813], [4.178, 6.17, 23.382], [2.535, 4.472, 18.447], [5.428, 9.665, 21.789], [1.249, 9.715, 18.435], [2.647, 10.492, 14.296], [2.245, 8.18, 16.405], [0.185, 6.165, 21.799], [0.751, 5.326, 14.794], [0.219, 0.915, 23.752], [7.952, 9.667, 21.996], [9.842, 8.472, 14.867], [0.052, 0.77, 14.856], [2.852, 1.924, 11.849], [10.44, 3.362, 15.763], [4.251, 5.741, 15.082], [7.482, 0.583, 17.394], [7.99, 8.148, 18.815], [9.162, 4.453, 19.517], [2.709, 1.026, 16.557], [4.197, 2.028, 16.366], [5.144, 8.318, 15.692], [9.249, 1.224, 19.274], [10.389, 9.434, 10.306], [0.308, 4.641, 12.632], [4.243, 3.026, 14.99], [5.294, 0.681, 16.437], [7.697, 4.355, 18.317], [9.264, 10.029, 14.393], [6.79, 2.774, 18.172], [8.875, 6.768, 18.061], [3.724, 6.175, 18.12], [0.282, 7.082, 16.088]]}, "structure_after_r2SCAN": {"cell_angstrom": [10.5, 10.5, 29.0], "elements": "Si O Si O O Si Si O Si O O O O Si O Si O O O O Si O Si O O Si Si Si O O O O Si O O Si O O O Si O O O Si O Si O O O O O O O Si Si O O O O O O O Si Si Si O Si O O Si O O Hf Hf Hf Hf Hf O O O Hf Hf O Hf Hf O O O O O O Hf O O O O O O Hf Hf O Hf O O O O O O Hf O O O Hf O Hf O Hf Hf O O O O O Hf O Hf O O O O O Hf Hf O Hf Hf O O O O O O O O O O O Gd O Gd Ge O O Ge O O O Gd O O Ge Ge O O O Gd", "tags": "1111001010010000000001011110000101010010101000101011001100011111111100112221222221112211211212121111121211121212221211212212121212211221211121221111111111111111111111", "positions_angstrom": [[7.252, 4.814, 8.997], [5.357, 2.274, 11.75], [1.322, 1.766, 11.099], [8.811, 9.85, 12.533], [0.617, 8.298, 5.679], [5.634, 7.336, 8.359], [5.704, 3.832, 11.405], [6.863, 6.361, 8.809], [8.931, 9.547, 10.966], [8.092, 10.269, 7.755], [0.619, 5.64, 5.814], [4.967, 8.08, 9.618], [3.835, 1.949, 5.188], [0.667, 4.243, 6.644], [4.625, 6.351, 7.533], [8.202, 0.136, 6.16], [4.425, 3.103, 7.43], [7.179, 9.641, 5.348], [0.771, 4.534, 8.243], [8.822, 2.155, 8.389], [4.677, 1.736, 8.268], [6.287, 3.893, 9.887], [8.435, 2.931, 7.022], [2.463, 9.071, 9.71], [8.972, 3.992, 13.864], [3.242, 5.913, 11.371], [4.18, 1.308, 11.167], [1.352, 7.004, 6.274], [7.817, 1.752, 6.038], [5.42, 7.312, 5.187], [9.778, 3.491, 6.322], [8.411, 7.978, 10.624], [3.579, 0.453, 5.831], [8.573, 5.138, 9.883], [2.006, 3.444, 6.212], [3.817, 8.751, 10.55], [9.753, 10.49, 5.68], [1.272, 7.04, 7.908], [3.52, 7.517, 11.597], [5.799, 8.831, 5.753], [4.363, 10.17, 11.2], [2.869, 7.014, 5.726], [0.652, 3.183, 10.936], [7.788, 0.97, 8.803], [6.238, 1.427, 8.592], [0.658, 9.84, 6.176], [6.791, 4.33, 12.458], [2.009, 0.063, 5.622], [0.129, 6.349, 10.326], [0.725, 9.852, 7.785], [8.074, 0.248, 10.23], [1.394, 2.726, 13.908], [3.978, 0.544, 7.409], [3.627, 3.347, 6.034], [9.016, 6.484, 10.705], [1.373, 0.979, 9.689], [5.976, 8.555, 7.346], [4.214, 4.76, 5.435], [7.401, 4.099, 7.545], [2.315, 5.342, 12.565], [8.834, 5.991, 12.283], [3.952, 1.824, 9.66], [7.876, 5.066, 13.378], [1.161, 5.894, 9.085], [1.3, 1.043, 13.734], [4.538, 4.95, 11.411], [1.12, 9.928, 9.348], [7.171, 6.009, 14.479], [4.566, 9.791, 5.27], [4.319, 6.324, 5.93], [0.638, 0.824, 12.243], [2.543, 5.728, 9.904], [6.473, 4.372, 21.956], [9.06, 2.619, 23.055], [3.81, 9.621, 23.047], [2.698, 4.449, 14.48], [9.062, 9.618, 23.052], [7.913, 0.872, 23.48], [5.064, 6.12, 21.472], [2.342, 6.121, 21.667], [1.226, 4.372, 21.958], [4.864, 6.04, 19.343], [6.268, 4.43, 19.781], [9.936, 9.842, 19.361], [9.059, 6.118, 23.054], [5.104, 4.374, 23.431], [0.851, 2.59, 17.922], [3.743, 4.312, 19.61], [-0.147, 7.874, 23.421], [0.986, 7.754, 19.841], [6.075, 5.63, 17.524], [1.226, 7.872, 21.951], [3.434, 9.576, 17.774], [7.912, 4.372, 23.482], [3.672, 0.893, 19.517], [-0.147, 4.367, 23.428], [8.696, 9.388, 17.808], [6.147, 0.809, 19.773], [2.256, 7.872, 18.242], [2.117, 0.838, 18.261], [3.801, 7.879, 19.613], [6.475, 7.867, 21.952], [0.794, 6.194, 17.847], [2.339, 2.624, 21.671], [6.344, 7.622, 19.798], [6.232, 9.126, 17.908], [7.892, 0.406, 15.176], [-0.185, 2.614, 21.472], [5.02, 2.587, 19.365], [7.594, 6.118, 21.661], [1.96, 4.132, 16.267], [5.06, 2.63, 21.471], [6.476, 0.872, 21.953], [2.339, 9.622, 21.659], [3.399, 9.559, 15.641], [5.102, 0.873, 23.42], [10.031, 2.712, 19.426], [4.866, 9.636, 19.345], [7.913, 7.864, 23.48], [3.658, 2.734, 17.731], [7.589, 2.623, 21.666], [2.663, 7.875, 23.478], [0.848, 0.963, 19.9], [3.81, 2.623, 23.057], [8.951, 8.033, 19.889], [1.224, 0.871, 21.953], [8.635, 3.874, 16.861], [2.663, 0.87, 23.478], [0.9, 4.439, 19.806], [-0.188, 9.623, 21.467], [5.104, 7.872, 23.424], [9.964, 6.247, 19.396], [5.638, 6.525, 15.647], [2.662, 4.375, 23.488], [3.811, 6.122, 23.057], [2.239, 4.441, 18.201], [5.062, 9.617, 21.464], [0.952, 9.676, 18.095], [2.492, 10.462, 14.02], [2.045, 8.119, 16.126], [-0.181, 6.117, 21.474], [0.658, 5.302, 14.575], [-0.147, 0.867, 23.426], [7.586, 9.619, 21.67], [9.618, 8.55, 14.771], [-0.045, 0.816, 14.688], [2.813, 1.829, 11.818], [10.316, 3.222, 15.646], [4.17, 5.678, 14.854], [7.223, 0.606, 17.202], [7.662, 8.084, 18.552], [8.827, 4.408, 19.343], [2.422, 1.006, 16.253], [3.936, 1.985, 16.109], [4.924, 8.309, 15.401], [8.941, 1.14, 18.973], [10.399, 9.429, 10.278], [0.202, 4.57, 12.456], [4.06, 2.986, 14.74], [5.016, 0.62, 16.213], [7.404, 4.344, 18.084], [9.124, 10.119, 14.283], [6.448, 2.781, 17.901], [8.505, 6.639, 17.848], [3.389, 6.138, 17.88], [0.087, 7.027, 15.807]]}, "run_times": ["melt and quench of 2 cells with the learned potential PET-MAD, 64 runs (166 atoms): 2,104 to 4,694 s each on 4 vCPUs (AMD EPYC, Intel Xeon).", "r²SCAN relaxation in VASP, 128 runs (166 atoms): 551 to 18,823 s each on 16 vCPUs (AMD EPYC, Intel Xeon).", "HSE06 single point in VASP, 4 runs (166 atoms): 1,430 to 2,333 s each on 16 vCPUs (AMD EPYC, Intel Xeon)."]}